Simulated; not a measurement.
{"formula": "La4Rh3Pt", "space_group": "Pmm2", "property": "relaxed structure and formation energy", "method": {"name": "r²SCAN", "program": "our DFT code", "known_error": "On alloys and other crystals with few anions or none in our tests, it missed measured formation enthalpies by 0.05 eV per atom and volumes by 1.5% on average. Its competing phases and elements may have used any of our builds. Put on one zero, their energies agreed within 0.13 meV per atom in nine of ten, but about one magnetic run in fifty ended in another state."}, "notes": ["A learned potential took the relaxation's first steps, and DFT finished it. No distortion of lower symmetry was looked for, except any that an order of spins or orbitals brings, so the crystal may be unstable against one.", "The values with spin–orbit coupling rest on a further run, with no atom moved. All the others leave it out. In our tests on six compounds, our DFT code and VASP differed by 0.01 eV per atom on average in the coupling's effect on the formation energy.", "The hull is built from a list of measured and predicted phases of these elements, in the same method. Most of those were relaxed by a learned potential and then loosely by DFT, which in a few left the potential's cell as it was.", "In our tests the cohesive energies of 22 transition metals missed by 0.4 eV per atom on average, and a compound carries its elements' errors in proportion.", "The states at the Fermi level are averaged over about 0.1 eV.", "A label such as La1 counts that element's sites, in the structure's order.", "The formation energy is relative to double hcp La, fcc Rh and fcc Pt.", "Our list of phases has no other structure of this formula, so none was compared."], "structure": {"cell": {"a": 3.997, "b": 4.255, "c": 11.303}, "sites": [["La", "1a", 0, 0, 0], ["La", "1b", 0, 0.5, 0.2816], ["La", "1c", 0.5, 0, 0.5024], ["La", "1d", 0.5, 0.5, 0.7722], ["Rh", "1a", 0, 0, 0.7334], ["Rh", "1b", 0, 0.5, 0.5495], ["Rh", "1c", 0.5, 0, 0.2324], ["Pt", "1d", 0.5, 0.5, 0.0546]], "relaxed_in": "r²SCAN", "before_relaxation": {"source": "a calculated one from the Alexandria database", "space_group": "Pmm2", "cell": {"a": 4.004, "b": 4.312, "c": 11.246}, "sites": [["La", "1a", 0, 0, 0], ["La", "1b", 0, 0.5, 0.2808], ["La", "1c", 0.5, 0, 0.5018], ["La", "1d", 0.5, 0.5, 0.7726], ["Rh", "1a", 0, 0, 0.7335], ["Rh", "1b", 0, 0.5, 0.5489], ["Rh", "1c", 0.5, 0, 0.2326], ["Pt", "1d", 0.5, 0.5, 0.0532]]}}, "values": {"formation_energy_eV_per_atom": -0.903, "energy_above_hull_meV_per_atom": 24, "cohesive_energy_eV_per_atom": 5.62, "band_gap_eV": 0.0, "states_at_fermi_level_per_eV_per_atom": 0.41, "unenhanced_sommerfeld_coefficient_mJ_per_K2_per_mol_of_atoms": 0.97, "density_g_per_cm3": 9.15, "volume_Å3_per_atom": 24.03, "magnetic_order": "none", "formation_energy_with_spin_orbit_eV_per_atom": -0.892, "band_gap_with_spin_orbit_eV": 0.0, "states_at_fermi_level_with_spin_orbit_per_eV_per_atom": 0.42, "dimensions_of_bonding": 3, "is_polar": true, "nearest_neighbours_Å": {"Rh–Pt": 2.93, "La–Rh": 2.95, "La–Pt": 2.98}, "neighbours": {"La1": "4 Pt at 2.98 Å, 3 Rh (1 at 3.01 and 2 at 3.30 Å) and 8 La (2 at 3.83, 4 at 3.89 and 2 at 4.00 Å)", "La2": "5 Rh (4 at 2.97 and 1 at 3.03 Å), 2 Pt at 3.25 Å and 8 La (2 at 3.83, 4 at 3.84 and 2 at 4.00 Å)", "La3": "7 Rh (4 at 2.97, 1 at 3.05 and 2 at 3.29 Å) and 8 La (2 at 3.72, 4 at 3.84 and 2 at 4.00 Å)", "La4": "6 Rh (4 at 2.95 and 2 at 3.21 Å), 1 Pt at 3.19 Å and 8 La (2 at 3.72, 4 at 3.89 and 2 at 4.00 Å)", "Rh1 and Rh2": "7 La at 2.95 to 3.29 Å and 2 Rh at 2.97 Å", "Rh3": "2 Pt at 2.93 Å and 7 La (4 at 2.97, 1 at 3.05 and 2 at 3.30 Å)", "Pt": "2 Rh at 2.93 Å and 7 La (4 at 2.98, 1 at 3.19 and 2 at 3.25 Å)"}, "shortest_distances_of_other_pairs_Å": {"Pt–Pt": 4.0}, "lowest_mixture_of_other_formulas": [{"formula": "LaRh", "space_group": "P6_3/mmc", "share_of_atoms": 0.75, "formation_energy_eV_per_atom": -0.812, "structure_is_from": "Alexandria"}, {"formula": "LaPt", "space_group": "Cmcm", "share_of_atoms": 0.25, "formation_energy_eV_per_atom": -1.273, "structure_is_from": "the Materials Project"}], "energy_above_that_mixture_meV_per_atom": 24}, "notes_on_the_results": {"notes": ["The relaxed crystal is itself among the listed phases, one from Alexandria.", "No lower state came from starting with parallel spins."]}, "run_times": {"relaxation_and_ground_state": ["The learned potential PET-MAD, first guess at the structure, which DFT may not use (8 atoms): 16 s on 4 vCPUs (Intel Xeon).", "Our DFT code, r²SCAN single point, 5 runs (8 atoms): from 12 s (168 k-points, light settings) to 32 s (432 k-points) on 4 vCPUs (AMD EPYC), summing to 1.8 min.", "Our DFT code, r²SCAN relaxation (8 atoms, 210 k-points, 8 steps): 21 s on 16 vCPUs (AMD EPYC).", "Our DFT code, r²SCAN single point with band energies (8 atoms, 240 k-points, bands at 216 k-points): 10 s on 16 vCPUs (AMD EPYC).", "Our DFT code, r²SCAN single point with density of states (8 atoms, 120 k-points, 960-point k-mesh for the density of states): 15 s on 16 vCPUs (AMD EPYC).", "Our DFT code, r²SCAN+SOC single point with density of states (8 atoms, 120 k-points, 960-point k-mesh for the density of states): 48 s on 16 vCPUs (AMD EPYC).", "Together these used 33 vCPU-minutes."]}}